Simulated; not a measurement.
{"formula": "MnCo2Zn", "space_group": "P4/mmm", "property": "electric field gradients and quadrupole couplings", "method": {"name": "r²SCAN", "program": "dft", "known_error": "In our tests on 74 crystals, none a known magnet or with a U, 83 quadrupole couplings lay typically 10% from the measured ones, but small ones can be far off, and in four salts with nearly degenerate d orbitals Fe's Mössbauer splittings were mostly 1.6 to 3 times too large."}, "notes": ["The gradients are for atoms at rest. Vzz is the tensor's principal value of largest size. A coupling is the size of eQVzz/h, for the isotope's tabulated quadrupole moment Q (Stone, IAEA, INDC(NDS)-0833, 2021).", "The gradients are those of the magnetic state, whose order, uneven filling of the orbitals or slight distortion can give a site a gradient or an asymmetry that the structure's symmetry forbids. Where it makes a site's atoms differ, the largest is given. An NQR line leaves out the hyperfine field of that order, which would split it.", "The remaining notes are on the crystal's structure and ground state.", "r²SCAN puts the magnetic metals Cr, Fe and Co too low in energy beside many of their compounds, so one that has been made can seem unstable, most of all where that element is among its competing phases.", "r²SCAN can give a metal moments that are too large, or that the real one lacks, and can choose the wrong order."], "caution": "Some of these results are doubtful; see the notes after them.", "structure": {"cell": {"a": 2.87, "c": 5.625}, "sites": [["Mn", "1a", 0, 0, 0], ["Co", "2h", 0.5, 0.5, 0.2437], ["Zn", "1b", 0, 0, 0.5]], "relaxed_in": "r²SCAN", "starting_structure": "a calculated one from the Alexandria database"}, "values": {"sites": {"Mn": {"Vzz_1e21_V_per_m2": -0.16, "asymmetry": 0.0, "isotope": "55Mn", "quadrupole_coupling_size_MHz": 1.25, "highest_NQR_line_MHz": 0.376}, "Co": {"Vzz_1e21_V_per_m2": 2.57, "asymmetry": 0.0, "Vzz_axis": "along c (towards a neighbouring Co)", "isotope": "59Co", "quadrupole_coupling_size_MHz": 26.1, "highest_NQR_line_MHz": 5.59}, "Zn": {"Vzz_1e21_V_per_m2": -1.55, "asymmetry": 0.0, "isotope": "67Zn", "quadrupole_coupling_size_MHz": 4.59, "highest_NQR_line_MHz": 1.38}}}, "ground_state": {"method": "r²SCAN", "program": "dft", "energy_above_hull_meV_per_atom": 138, "magnetic_order": "antiferromagnetic", "kind_of_order_is_decided_in_this_method": false}, "notes_on_the_results": {"notes": ["By Löwdin's projections, Co's d orbitals hold 7.97 electrons, and dxy + dx²−y² − (dxz + dyz)/2 − dz² is +0.09, with z along the axis of Vzz. These counts move charge from anions to cations, so they compare only between sites with like neighbours, and to about 0.03 electron. A positive imbalance makes Vzz more positive, but uneven p orbitals, which aren't counted, often outweigh it.", "At Mn and Zn, a coarser mesh of k-points may change the gradient by up to a quarter, or by 0.04 × 10²¹ V/m² where it is small.", "The remaining notes are on the crystal's structure and ground state.", "The magnetic order is undecided, since the lowest states are too close to rank with confidence."]}, "run_times": {"this_property": ["r²SCAN single point with electric field gradients, 2 runs (8 atoms, spin-polarised): 27 s (1,936 k-points) and 37 s (4,000 k-points) on 16 vCPUs (AMD EPYC).", "r²SCAN single point (8 atoms, 2,304 k-points, spin-polarised): 34 s on 16 vCPUs (AMD EPYC).", "Together these used 26 vCPU-minutes."]}}